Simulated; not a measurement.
{"material": "PtSi on AlSb(001)", "family": "semiconductors under one contact", "design": {"semiconductor": "AlSb", "face": "(001)", "contact": "PtSi"}, "name": "PtSi on AlSb(001)", "semiconductor": "AlSb", "semiconductor_face": "(001)", "contact": "PtSi", "contact_structure": "MnP type", "contact_space_group": "Pnma", "spin": "none, so any magnetic order is left out", "terminating_element": null, "segregated_element": null, "method": "Periodic cells of alternating semiconductor and contact, each with two interfaces and its own orientation of the contact, which takes the strain. The learned potential PET-MAD chose each cell's endings and arrangement. Our DFT code then relaxed all but the semiconductor's middle in r²SCAN (PAW, 480 eV). A barrier joins r²SCAN's Fermi level to the bulk's HSE06 band edges through the electrostatic potential in that middle, with spin–orbit coupling in the valence edge. It and the interface energy are means of the cell's two interfaces. The interface energy is against the bulk semiconductor and the strained contact, whose strain energy is the learned potential's, at the chemical potentials given, which are in the middle of any range that is left free, and against the pure element for any added atoms. That with no reservoir has each cell at the potentials that favour it least, of those that the two crystals allow. A relaxation has settled once its forces are under 0.12 eV/Å and the next step promises under 0.03 eV, or once they are under 0.35 eV/Å and two steps have gained under 0.03 eV.", "check_against_measurements": {"summary": "The calculated electron barriers were compared with 84 published values, for cleanly laid metals and a few silicides on 16 semiconductors, and their difference between two semiconductors under one contact was 0.42 eV off (root mean square), or 0.38 eV without two partly finished cases. Diamond, SiC, GaN and ZnO were then set aside, as their barriers had been 0.6 to 1.2 eV off in separate checks of changing the contact, and on the other eleven it was 0.30 eV off, against 0.58 eV for predicting none, with barriers that were 0.16 eV too low on average, and nearly 0.4 eV on ZnS, ZnTe and CdTe. The difference between two contacts on one III–V crystal was worse than predicting none, and so was that between two nitrides or other such compounds on Si or Ge. On Ge, counting a later comparison, six of the seven contacts that were calculated under 0.35 eV measure 0.49 to 0.60. The ordered alloys, InAs, GaSb, AlSb, AlP, BP, BAs, BeTe, CdSe, the polar faces of CdS, compound contacts on any of these but Si and Ge, hole barriers, interface energies and the effect of changing the face are unchecked.", "properties": {"electron barrier": {"bar": "missed, with an error in a change of 0.42 eV, against a bar of 0.40 and 1.50 for predicting no change, once two partly finished cases are counted", "least_change_taken_as_resolved": "0.45 eV"}}, "failed": {"a barrier's change between two contacts on one III–V crystal": "an error in a change of 0.22 eV, against a bar of 0.40 and 0.17 for predicting no change", "a barrier's change between two nitrides or other such compounds on Si or Ge": "an error in a change of 0.36 eV, against a bar of 0.40 and 0.26 for predicting no change"}}, "notes": ["every interface is clean and at 0 K; the search lets the outer 3 to 4 Å of each crystal mix, which for a reactive metal can take up most or all of the contact, as that may be only 11 Å thick", "the search is short and can miss the lowest arrangement, and the barriers have no image lowering or band bending", "the k-mesh is shifted to leave out the zone's centre, so states at a band's very edge aren't sampled; a negative barrier means that the Fermi level lies in the band, and its size is rough", "VASP supplied the band edges' small steps from the k-mesh to the true extrema, and the spin–orbit shift"], "caution": "Some of these results are doubtful; see the notes after them.", "electron_barrier_eV": 0.93, "hole_barrier_eV": 0.64, "hse06_band_gap_eV": 1.57, "interface_energy_J_per_m2": 0.28, "interface_energy_with_no_reservoir_J_per_m2": 0.92, "values_are": "means over the cells", "cells_without_a_result": 0, "barrier_standard_error_eV": 0.1, "barrier_standard_error_is": "from the 0.14 eV by which such a contact's cells usually scatter", "chemical_potentials_against_the_elements_eV": {"Al": -0.27, "Sb": -0.27, "Pt": -0.69, "Si": -0.69}, "cells": [{"contact_face": "(100)", "contact_strains_percent": [3.9, 2.6], "area_angstrom2": 114.6, "formula": "Al58Pt60Sb48Si50", "electron_barrier_eV": 0.85, "hole_barrier_eV": 0.72, "interface_energy_J_per_m2": 0.27, "k_mesh": [4, 2, 1], "largest_force_eV_per_angstrom": 0.058, "relaxation_settled": true, "thickest_mixed_layer_angstrom": 0.0, "contact_atoms": 110, "contact_atoms_over_3.6_angstrom_from_the_semiconductors": 73, "structure_from_the_learned_potential": {"lattice_angstrom": [[4.37, 4.37, 0.0], [-13.11, 13.11, 0.0], [4.225, -0.157, 41.553]], "species": ["Pt", "Pt", "Pt", "Pt", "Pt", "Pt", "Pt", "Pt", "Pt", "Pt", "Si", "Si", "Si", "Si", "Si", "Si", "Si", "Si", "Si", "Si", "Pt", "Pt", "Pt", "Pt", "Pt", "Pt", "Pt", "Pt", "Pt", "Pt", "Al", "Al", "Al", "Al", "Al", "Al", "Al", "Al", "Sb", "Sb", "Sb", "Sb", "Sb", "Sb", "Al", "Al", "Al", "Al", "Al", "Al", "Sb", "Sb", "Sb", "Sb", "Sb", "Sb", "Al", "Al", "Al", "Al", "Al", "Al", "Sb", "Sb", "Sb", "Sb", "Sb", "Sb", "Al", "Al", "Al", "Al", "Al", "Al", "Sb", "Sb", "Sb", "Sb", "Sb", "Sb", "Al", "Al", "Al", "Al", "Al", "Al", "Sb", "Sb", "Sb", "Sb", "Sb", "Sb", "Al", "Al", "Al", "Al", "Al", "Al", "Sb", "Sb", "Sb", "Sb", "Sb", "Sb", "Al", "Al", "Al", "Al", "Al", "Al", "Sb", "Sb", "Sb", "Sb", "Sb", "Sb", "Al", "Al", "Al", "Al", "Al", "Al", "Sb", "Sb", "Sb", "Sb", "Sb", "Sb", "Al", "Al", "Al", "Al", "Al", "Al", "Al", "Al", "Pt", "Pt", "Pt", "Pt", "Pt", "Pt", "Pt", "Pt", "Pt", "Pt", "Si", "Si", "Si", "Si", "Si", "Si", "Si", "Si", "Si", "Si", "Pt", "Pt", "Pt", "Pt", "Pt", "Pt", "Pt", "Pt", "Pt", "Pt", "Si", "Si", "Si", "Si", "Si", "Si", "Si", "Si", "Si", "Si", "Pt", "Pt", "Pt", "Pt", "Pt", "Pt", "Pt", "Pt", "Pt", "Pt", "Si", "Si", "Si", "Si", "Si", "Si", "Si", "Si", "Si", "Si", "Pt", "Pt", "Pt", "Pt", "Pt", "Pt", "Pt", "Pt", "Pt", "Pt", "Si", "Si", "Si", "Si", "Si", "Si", "Si", "Si", "Si", "Si"], "cartesian_positions_angstrom": [[-7.606, 14.46, -16.063], [0.227, 6.516, -15.986], [-4.987, 11.863, -15.911], [2.867, 3.891, -16.026], [-0.116, 3.386, -15.958], [-7.98, 11.301, -15.895], [-2.429, 9.16, -15.831], [-5.411, 8.712, -15.796], [-10.612, 13.978, -15.806], [-2.806, 6.042, -15.722], [-10.199, 11.678, -14.957], [-2.33, 3.68, -14.944], [-5.034, 6.264, -14.781], [0.26, 1.06, -14.888], [-7.597, 8.979, -14.656], [-6.648, 12.377, -14.091], [1.241, 4.404, -14.146], [-1.373, 6.96, -13.923], [-9.323, 15.007, -13.979], [-4.102, 9.559, -13.854], [-7.031, 14.677, -13.405], [0.932, 6.634, -13.304], [-4.402, 11.798, -13.152], [-0.459, 2.76, -13.23], [3.467, 4.133, -13.23], [-1.731, 9.206, -13.082], [-8.466, 10.807, -13.141], [-5.695, 7.809, -13.106], [-10.758, 13.21, -12.932], [-2.735, 5.075, -12.896], [-3.454, 7.31, -12.194], [1.729, 2.39, -12.15], [-8.372, 13.073, -12.106], [-0.406, 4.99, -12.077], [-6.332, 10.843, -11.782], [-2.801, 11.051, -11.422], [-1.94, 2.014, -11.385], [-10.205, 10.646, -11.313], [-2.27, 8.734, -10.178], [-10.877, 13.02, -10.164], [-2.305, 4.357, -10.128], [-6.483, 8.83, -10.009], [2.221, 4.098, -10.052], [-6.516, 12.893, -9.854], [-0.028, 4.395, -8.554], [-0.092, 8.786, -8.549], [-8.707, 17.443, -8.545], [-4.356, 8.753, -8.466], [-8.757, 13.165, -8.481], [-8.662, 8.766, -8.416], [-8.758, 10.971, -6.94], [-8.724, 15.323, -6.939], [-4.378, 6.557, -6.96], [-4.343, 10.93, -6.929], [-0.014, 2.182, -7.015], [0.001, 6.584, -7.006], [-2.185, 10.925, -5.408], [-6.555, 10.925, -5.408], [2.185, 6.555, -5.408], [-2.185, 6.555, -5.408], [-6.555, 15.295, -5.408], [2.185, 2.185, -5.408], [-6.555, 8.74, -3.863], [-6.555, 13.11, -3.863], [-2.185, 4.37, -3.863], [-2.185, 8.74, -3.863], [-10.925, 13.11, -3.863], [2.185, 4.37, -3.863], [0.0, 8.74, -2.318], [-4.37, 8.74, -2.318], [-8.74, 17.48, -2.318], [0.0, 4.37, -2.318], [-4.37, 13.11, -2.318], [-8.74, 13.11, -2.318], [-4.37, 6.555, -0.772], [-4.37, 10.925, -0.772], [0.0, 2.185, -0.772], [0.0, 6.555, -0.772], [-8.74, 10.925, -0.772], [-8.74, 15.295, -0.772], [2.185, 6.555, 0.772], [-2.185, 6.555, 0.772], [-6.555, 15.295, 0.772], [2.185, 2.185, 0.772], [-2.185, 10.925, 0.772], [-6.555, 10.925, 0.772], [-2.185, 4.37, 2.318], [-2.185, 8.74, 2.318], [-10.925, 13.11, 2.318], [2.185, 4.37, 2.318], [-6.555, 8.74, 2.318], [-6.555, 13.11, 2.318], [-8.74, 17.48, 3.863], [0.0, 4.37, 3.863], [-4.37, 13.11, 3.863], [-8.74, 13.11, 3.863], [0.0, 8.74, 3.863], [-4.37, 8.74, 3.863], [0.0, 2.185, 5.408], [0.0, 6.555, 5.408], [-8.74, 10.925, 5.408], [-8.74, 15.295, 5.408], [-4.37, 6.555, 5.408], [-4.37, 10.925, 5.408], [-6.551, 15.318, 6.952], [2.172, 2.21, 6.928], [-2.185, 10.883, 6.922], [-6.566, 10.93, 6.965], [2.188, 6.582, 6.937], [-2.173, 6.51, 6.962], [2.198, 4.397, 8.459], [-11.047, 13.156, 8.477], [-2.115, 8.721, 8.486], [-6.583, 8.685, 8.489], [-2.109, 4.341, 8.55], [-6.551, 13.13, 8.535], [-8.846, 13.311, 9.917], [-4.351, 8.589, 9.919], [-4.303, 4.3, 10.067], [0.117, 4.366, 10.091], [-4.36, 13.053, 10.087], [4.274, 4.43, 10.113], [-8.79, 11.074, 11.31], [-4.213, 6.531, 11.586], [0.036, 6.502, 11.629], [-9.002, 15.384, 11.667], [-4.283, 10.648, 11.71], [0.163, 2.203, 11.723], [-6.663, 15.374, 12.868], [-2.136, 2.923, 12.952], [-1.964, 10.106, 13.041], [-4.703, 13.077, 13.085], [-2.113, 6.507, 13.314], [-10.896, 14.596, 13.631], [-5.571, 9.386, 13.813], [-8.126, 11.929, 13.788], [-0.094, 2.112, 14.553], [-9.164, 16.292, 14.637], [-1.307, 8.461, 14.776], [-6.492, 13.683, 14.732], [-5.242, 7.124, 14.811], [-3.853, 11.126, 14.8], [-10.443, 12.435, 14.762], [-2.373, 4.491, 14.84], [-7.75, 9.692, 14.873], [1.418, 5.945, 14.894], [1.683, 3.631, 15.366], [-3.507, 8.756, 15.55], [-8.778, 14.074, 15.557], [-0.829, 6.185, 15.665], [-6.096, 11.389, 15.679], [-4.175, 5.297, 16.305], [-12.241, 13.254, 16.228], [-9.524, 10.572, 16.437], [-1.598, 2.687, 16.468], [-6.806, 7.86, 16.497], [0.756, 2.34, 17.305], [-4.426, 7.491, 17.492], [-9.8, 12.803, 17.454], [-6.606, 13.138, 17.466], [-9.291, 15.793, 17.428], [-3.924, 10.471, 17.542], [-1.328, 7.9, 17.542], [-1.91, 4.909, 17.551], [-7.138, 10.089, 17.546], [1.206, 5.305, 17.584], [3.44, 4.982, 18.358], [0.826, 7.588, 18.499], [-1.731, 10.184, 18.458], [-4.441, 12.788, 18.474], [-7.102, 15.476, 18.379], [-0.157, 4.145, 19.193], [-2.741, 6.767, 19.207], [-5.375, 9.36, 19.164], [-8.056, 12.018, 19.101], [-10.69, 14.67, 19.083], [0.118, 1.925, 20.112], [-2.467, 4.564, 20.248], [-5.087, 7.18, 20.212], [-7.752, 9.836, 20.187], [-10.394, 12.456, 20.125], [1.41, 5.884, 20.294], [-1.184, 8.477, 20.279], [-3.848, 11.105, 20.249], [-6.505, 13.755, 20.165], [-9.117, 16.395, 20.171], [1.813, 3.563, 21.2], [-0.781, 6.164, 21.291], [-3.382, 8.786, 21.257], [-6.035, 11.447, 21.184], [-8.686, 14.072, 21.135], [-1.594, 2.598, 21.963], [-4.205, 5.209, 21.99], [-6.813, 7.855, 21.907], [-9.478, 10.49, 21.854], [-12.098, 13.104, 21.868], [0.724, 2.174, 22.863], [-1.905, 4.779, 22.976], [-4.512, 7.409, 22.939], [-7.127, 10.052, 22.842], [-9.754, 12.687, 22.82], [1.122, 5.262, 23.02], [-1.465, 7.878, 23.025], [-4.033, 10.527, 22.959], [-6.688, 13.151, 22.928], [-9.336, 15.768, 22.892], [3.342, 4.978, 23.941], [0.726, 7.583, 24.065], [-1.857, 10.229, 24.023], [-4.501, 12.859, 23.934], [-7.117, 15.457, 23.882], [-0.229, 4.209, 24.759], [-2.827, 6.855, 24.801], [-5.436, 9.485, 24.665], [-8.06, 12.129, 24.645], [-10.69, 14.678, 24.636]]}, "structure_relaxed_in_r2scan": {"lattice_angstrom": [[4.37, 4.37, 0.0], [-13.11, 13.11, 0.0], [4.215, -0.121, 41.53]], "species": ["Pt", "Pt", "Pt", "Pt", "Pt", "Pt", "Pt", "Pt", "Pt", "Pt", "Si", "Si", "Si", "Si", "Si", "Si", "Si", "Si", "Si", "Si", "Pt", "Pt", "Pt", "Pt", "Pt", "Pt", "Pt", "Pt", "Pt", "Pt", "Al", "Al", "Al", "Al", "Al", "Al", "Al", "Al", "Sb", "Sb", "Sb", "Sb", "Sb", "Sb", "Al", "Al", "Al", "Al", "Al", "Al", "Sb", "Sb", "Sb", "Sb", "Sb", "Sb", "Al", "Al", "Al", "Al", "Al", "Al", "Sb", "Sb", "Sb", "Sb", "Sb", "Sb", "Al", "Al", "Al", "Al", "Al", "Al", "Sb", "Sb", "Sb", "Sb", "Sb", "Sb", "Al", "Al", "Al", "Al", "Al", "Al", "Sb", "Sb", "Sb", "Sb", "Sb", "Sb", "Al", "Al", "Al", "Al", "Al", "Al", "Sb", "Sb", "Sb", "Sb", "Sb", "Sb", "Al", "Al", "Al", "Al", "Al", "Al", "Sb", "Sb", "Sb", "Sb", "Sb", "Sb", "Al", "Al", "Al", "Al", "Al", "Al", "Sb", "Sb", "Sb", "Sb", "Sb", "Sb", "Al", "Al", "Al", "Al", "Al", "Al", "Al", "Al", "Pt", "Pt", "Pt", "Pt", "Pt", "Pt", "Pt", "Pt", "Pt", "Pt", "Si", "Si", "Si", "Si", "Si", "Si", "Si", "Si", "Si", "Si", "Pt", "Pt", "Pt", "Pt", "Pt", "Pt", "Pt", "Pt", "Pt", "Pt", "Si", "Si", "Si", "Si", "Si", "Si", "Si", "Si", "Si", "Si", "Pt", "Pt", "Pt", "Pt", "Pt", "Pt", "Pt", "Pt", "Pt", "Pt", "Si", "Si", "Si", "Si", "Si", "Si", "Si", "Si", "Si", "Si", "Pt", "Pt", "Pt", "Pt", "Pt", "Pt", "Pt", "Pt", "Pt", "Pt", "Si", "Si", "Si", "Si", "Si", "Si", "Si", "Si", "Si", "Si"], "cartesian_positions_angstrom": [[-7.577, 14.403, -16.057], [0.226, 6.513, -15.993], [-4.973, 11.808, -15.923], [2.818, 3.873, -16.043], [-0.128, 3.367, -15.922], [-7.945, 11.254, -15.859], [-2.435, 9.161, -15.883], [-5.38, 8.698, -15.843], [-10.592, 13.947, -15.746], [-2.767, 6.035, -15.728], [-10.147, 11.663, -14.904], [-2.322, 3.691, -14.916], [-4.979, 6.2, -14.769], [0.255, 1.041, -14.888], [-7.579, 8.954, -14.677], [-6.615, 12.34, -14.08], [1.281, 4.372, -14.125], [-1.367, 6.928, -13.909], [-9.296, 14.96, -13.935], [-4.056, 9.531, -13.892], [-7.005, 14.637, -13.409], [0.951, 6.608, -13.324], [-4.38, 11.747, -13.174], [-0.426, 2.729, -13.192], [3.506, 4.064, -13.24], [-1.704, 9.165, -13.122], [-8.419, 10.763, -13.09], [-5.671, 7.8, -13.187], [-10.742, 13.207, -12.893], [-2.774, 5.065, -12.872], [-3.448, 7.336, -12.232], [1.756, 2.404, -12.135], [-8.348, 13.035, -12.121], [-0.42, 4.988, -12.116], [-6.287, 10.844, -11.751], [-2.736, 11.08, -11.442], [-1.954, 1.997, -11.377], [-10.205, 10.638, -11.322], [-2.278, 8.726, -10.178], [-10.898, 12.957, -10.143], [-2.336, 4.33, -10.132], [-6.519, 8.843, -9.962], [2.219, 4.077, -10.03], [-6.475, 12.888, -9.848], [-0.046, 4.413, -8.571], [-0.11, 8.797, -8.541], [-8.718, 17.458, -8.526], [-4.356, 8.769, -8.466], [-8.748, 13.194, -8.508], [-8.653, 8.79, -8.371], [-8.765, 11.011, -6.931], [-8.724, 15.33, -6.928], [-4.377, 6.57, -6.952], [-4.344, 10.935, -6.912], [-0.02, 2.202, -7.005], [-0.008, 6.589, -6.998], [-2.185, 10.925, -5.408], [-6.555, 10.925, -5.408], [2.185, 6.555, -5.408], [-2.185, 6.555, -5.408], [-6.555, 15.295, -5.408], [2.185, 2.185, -5.408], [-6.555, 8.74, -3.863], [-6.555, 13.11, -3.863], [-2.185, 4.37, -3.863], [-2.185, 8.74, -3.863], [-10.925, 13.11, -3.863], [2.185, 4.37, -3.863], [0.0, 8.74, -2.318], [-4.37, 8.74, -2.318], [-8.74, 17.48, -2.318], [0.0, 4.37, -2.318], [-4.37, 13.11, -2.318], [-8.74, 13.11, -2.318], [-4.37, 6.555, -0.772], [-4.37, 10.925, -0.772], [0.0, 2.185, -0.772], [0.0, 6.555, -0.772], [-8.74, 10.925, -0.772], [-8.74, 15.295, -0.772], [2.185, 6.555, 0.772], [-2.185, 6.555, 0.772], [-6.555, 15.295, 0.772], [2.185, 2.185, 0.772], [-2.185, 10.925, 0.772], [-6.555, 10.925, 0.772], [-2.185, 4.37, 2.318], [-2.185, 8.74, 2.318], [-10.925, 13.11, 2.318], [2.185, 4.37, 2.318], [-6.555, 8.74, 2.318], [-6.555, 13.11, 2.318], [-8.74, 17.48, 3.863], [0.0, 4.37, 3.863], [-4.37, 13.11, 3.863], [-8.74, 13.11, 3.863], [0.0, 8.74, 3.863], [-4.37, 8.74, 3.863], [0.0, 2.185, 5.408], [0.0, 6.555, 5.408], [-8.74, 10.925, 5.408], [-8.74, 15.295, 5.408], [-4.37, 6.555, 5.408], [-4.37, 10.925, 5.408], [-6.554, 15.3, 6.963], [2.172, 2.197, 6.943], [-2.182, 10.872, 6.92], [-6.563, 10.932, 6.958], [2.192, 6.567, 6.944], [-2.169, 6.509, 6.968], [2.199, 4.388, 8.467], [-11.061, 13.135, 8.478], [-2.118, 8.718, 8.481], [-6.554, 8.686, 8.447], [-2.081, 4.328, 8.535], [-6.552, 13.108, 8.538], [-8.858, 13.225, 9.92], [-4.351, 8.583, 9.917], [-4.284, 4.307, 10.03], [0.127, 4.37, 10.121], [-4.315, 13.032, 10.038], [4.266, 4.403, 10.139], [-8.808, 10.994, 11.345], [-4.216, 6.508, 11.552], [0.014, 6.543, 11.623], [-9.015, 15.315, 11.644], [-4.325, 10.691, 11.665], [0.115, 2.189, 11.738], [-6.679, 15.339, 12.865], [-2.154, 2.899, 12.972], [-1.987, 10.224, 13.052], [-4.78, 12.957, 13.254], [-2.134, 6.551, 13.32], [-10.846, 14.625, 13.634], [-5.595, 9.438, 13.845], [-8.144, 11.965, 13.806], [-0.046, 2.058, 14.583], [-9.212, 16.346, 14.727], [-1.376, 8.541, 14.79], [-6.559, 13.735, 14.794], [-5.273, 7.18, 14.874], [-3.893, 11.162, 14.914], [-10.464, 12.432, 14.737], [-2.306, 4.529, 14.818], [-7.788, 9.75, 14.905], [1.441, 5.941, 14.922], [1.656, 3.62, 15.408], [-3.552, 8.8, 15.576], [-8.842, 14.126, 15.574], [-0.818, 6.254, 15.639], [-6.152, 11.432, 15.673], [-4.136, 5.306, 16.255], [-12.225, 13.251, 16.279], [-9.551, 10.581, 16.469], [-1.58, 2.714, 16.462], [-6.8, 7.887, 16.556], [0.735, 2.332, 17.343], [-4.382, 7.472, 17.524], [-9.838, 12.823, 17.438], [-6.617, 13.119, 17.517], [-9.325, 15.772, 17.52], [-3.861, 10.437, 17.627], [-1.297, 7.867, 17.552], [-1.89, 4.923, 17.53], [-7.157, 10.096, 17.565], [1.216, 5.271, 17.602], [3.435, 4.957, 18.382], [0.86, 7.571, 18.46], [-1.671, 10.167, 18.436], [-4.458, 12.766, 18.496], [-7.124, 15.457, 18.402], [-0.174, 4.16, 19.208], [-2.731, 6.777, 19.219], [-5.399, 9.359, 19.158], [-8.089, 12.014, 19.116], [-10.717, 14.661, 19.136], [0.092, 1.934, 20.121], [-2.486, 4.564, 20.214], [-5.105, 7.182, 20.216], [-7.78, 9.82, 20.193], [-10.404, 12.438, 20.112], [1.428, 5.898, 20.289], [-1.181, 8.503, 20.28], [-3.874, 11.133, 20.303], [-6.497, 13.762, 20.21], [-9.113, 16.406, 20.246], [1.813, 3.577, 21.204], [-0.769, 6.194, 21.257], [-3.384, 8.822, 21.242], [-6.067, 11.465, 21.18], [-8.682, 14.096, 21.153], [-1.603, 2.608, 21.97], [-4.191, 5.248, 21.965], [-6.81, 7.884, 21.918], [-9.486, 10.478, 21.901], [-12.067, 13.117, 21.889], [0.711, 2.197, 22.848], [-1.891, 4.807, 22.914], [-4.507, 7.455, 22.917], [-7.135, 10.087, 22.833], [-9.742, 12.69, 22.793], [1.106, 5.252, 22.997], [-1.463, 7.898, 22.992], [-4.049, 10.537, 22.981], [-6.703, 13.107, 22.976], [-9.32, 15.759, 22.933], [3.318, 4.974, 23.958], [0.73, 7.58, 24.023], [-1.853, 10.233, 23.982], [-4.51, 12.839, 23.962], [-7.12, 15.417, 23.896], [-0.252, 4.218, 24.714], [-2.821, 6.892, 24.779], [-5.437, 9.483, 24.673], [-8.106, 12.117, 24.678], [-10.717, 14.7, 24.635]]}}, {"contact_face": "(101)", "contact_strains_percent": [3.7, -6.5], "area_angstrom2": 114.6, "formula": "Al55Pt64Sb48Si54", "electron_barrier_eV": 1.01, "hole_barrier_eV": 0.56, "interface_energy_J_per_m2": 0.28, "rough_electron_barriers_at_the_semiconductors_upper_and_lower_faces_from_the_field_in_its_middle_eV": [1.15, 0.87], "k_mesh": [4, 2, 1], "largest_force_eV_per_angstrom": 0.087, "relaxation_settled": true, "thickest_mixed_layer_angstrom": 1.9, "contact_atoms": 118, "contact_atoms_over_3.6_angstrom_from_the_semiconductors": 72, "structure_from_the_learned_potential": {"lattice_angstrom": [[-8.74, 0.0, 0.0], [-4.37, -13.11, 0.0], [-2.23, -0.938, 41.299]], "species": ["Si", "Si", "Si", "Si", "Si", "Pt", "Si", "Pt", "Pt", "Pt", "Pt", "Pt", "Pt", "Pt", "Si", "Si", "Pt", "Pt", "Pt", "Pt", "Al", "Pt", "Si", "Al", "Al", "Al", "Al", "Pt", "Al", "Pt", "Al", "Si", "Sb", "Sb", "Sb", "Sb", "Sb", "Sb", "Al", "Al", "Al", "Al", "Al", "Al", "Sb", "Sb", "Sb", "Sb", "Sb", "Sb", "Al", "Al", "Al", "Al", "Al", "Al", "Sb", "Sb", "Sb", "Sb", "Sb", "Sb", "Al", "Al", "Al", "Al", "Al", "Al", "Sb", "Sb", "Sb", "Sb", "Sb", "Sb", "Al", "Al", "Al", "Al", "Al", "Al", "Sb", "Sb", "Sb", "Sb", "Sb", "Sb", "Al", "Al", "Al", "Al", "Al", "Al", "Sb", "Sb", "Sb", "Sb", "Sb", "Sb", "Al", "Al", "Al", "Al", "Al", "Al", "Sb", "Sb", "Sb", "Sb", "Sb", "Sb", "Al", "Al", "Al", "Al", "Al", "Al", "Sb", "Sb", "Sb", "Sb", "Pt", "Sb", "Sb", "Al", "Pt", "Al", "Al", "Al", "Al", "Al", "Si", "Si", "Si", "Si", "Pt", "Pt", "Pt", "Pt", "Pt", "Pt", "Pt", "Si", "Pt", "Pt", "Pt", "Pt", "Pt", "Pt", "Pt", "Pt", "Si", "Si", "Si", "Si", "Si", "Si", "Si", "Si", "Si", "Si", "Si", "Si", "Si", "Si", "Si", "Pt", "Pt", "Pt", "Pt", "Pt", "Pt", "Pt", "Pt", "Pt", "Pt", "Pt", "Pt", "Pt", "Pt", "Pt", "Pt", "Si", "Si", "Si", "Si", "Si", "Si", "Si", "Si", "Si", "Si", "Si", "Si", "Si", "Si", "Si", "Si", "Pt", "Pt", "Pt", "Pt", "Pt", "Pt", "Pt", "Pt", "Pt", "Pt", "Pt", "Pt", "Pt", "Pt", "Pt", "Pt", "Si", "Si", "Si", "Si", "Si", "Si", "Si", "Si"], "cartesian_positions_angstrom": [[-4.73, -10.866, -15.263], [-7.051, -4.252, -15.13], [-7.987, -0.999, -15.032], [-5.722, -7.418, -14.842], [-10.125, -9.48, -14.616], [-7.958, -8.464, -14.575], [-9.111, -12.848, -14.495], [-3.599, -8.608, -14.57], [-1.523, -2.005, -14.439], [-6.848, -11.897, -14.497], [-9.318, -5.328, -14.358], [-5.572, -1.987, -14.344], [-11.21, -11.579, -14.386], [-4.727, -4.894, -14.313], [-2.798, -6.326, -13.923], [-3.539, -2.979, -13.633], [-8.92, -10.892, -12.875], [-4.798, -10.636, -12.824], [-7.021, -3.926, -12.756], [-7.422, -0.688, -12.707], [-1.102, 0.003, -12.65], [-6.392, -7.93, -12.405], [-8.915, -2.536, -12.438], [-8.14, -6.068, -12.232], [-8.983, -8.594, -12.142], [-3.87, -8.316, -12.12], [-5.194, -5.828, -12.018], [-10.571, -6.679, -11.723], [-11.218, -11.056, -11.769], [-2.447, -2.172, -11.699], [-5.229, -2.066, -11.69], [-6.869, -10.946, -11.618], [-2.061, -4.402, -10.264], [-6.627, -0.049, -10.107], [-6.298, -4.189, -10.076], [-2.305, -0.066, -10.038], [-6.634, -8.944, -9.936], [-10.986, -8.757, -9.95], [-8.658, -4.321, -8.625], [-4.108, -4.359, -8.526], [-0.05, -0.052, -8.527], [-4.474, -0.002, -8.503], [-8.794, -8.711, -8.402], [-4.435, -8.745, -8.406], [-8.732, -6.475, -6.982], [-8.737, -2.209, -6.968], [-4.376, -6.522, -6.956], [-4.359, -2.187, -6.966], [-8.756, -10.936, -6.948], [-4.367, -10.973, -6.96], [-6.555, -10.925, -5.408], [-6.555, -6.555, -5.408], [-10.925, -10.925, -5.408], [-2.185, -6.555, -5.408], [-2.185, -2.185, -5.408], [-6.555, -2.185, -5.408], [-6.555, -8.74, -3.863], [-6.555, -4.37, -3.863], [-10.925, -8.74, -3.863], [-2.185, -4.37, -3.863], [-6.555, -13.11, -3.863], [-10.925, -13.11, -3.863], [0.0, 0.0, -2.318], [-4.37, -8.74, -2.318], [-4.37, 0.0, -2.318], [-8.74, -8.74, -2.318], [-8.74, -4.37, -2.318], [-4.37, -4.37, -2.318], [-4.37, -10.925, -0.772], [-4.37, -6.555, -0.772], [-8.74, -10.925, -0.772], [-8.74, -6.555, -0.772], [-8.74, -2.185, -0.772], [-4.37, -2.185, -0.772], [-6.555, -2.185, 0.772], [-10.925, -10.925, 0.772], [-2.185, -2.185, 0.772], [-6.555, -10.925, 0.772], [-6.555, -6.555, 0.772], [-10.925, -6.555, 0.772], [-10.925, -13.11, 2.318], [-10.925, -8.74, 2.318], [-6.555, -13.11, 2.318], [-6.555, -8.74, 2.318], [-6.555, -4.37, 2.318], [-2.185, -4.37, 2.318], [-4.37, -4.37, 3.863], [-4.37, 0.0, 3.863], [-8.74, -4.37, 3.863], [0.0, 0.0, 3.863], [-4.37, -8.74, 3.863], [-8.74, -8.74, 3.863], [-4.37, -2.185, 5.408], [-8.74, -10.925, 5.408], [-8.74, -2.185, 5.408], [-4.37, -10.925, 5.408], [-4.37, -6.555, 5.408], [-8.74, -6.555, 5.408], [-2.206, -6.556, 6.924], [-2.188, -2.076, 6.964], [-6.533, -6.628, 7.006], [-6.554, -2.19, 6.911], [-10.925, -10.967, 6.932], [-6.556, -10.958, 6.982], [-2.267, -4.322, 8.398], [-10.942, -8.758, 8.412], [-6.571, -0.054, 8.474], [-6.495, -4.343, 8.463], [-6.47, -8.834, 8.606], [-6.464, -13.066, 8.65], [-8.782, -4.314, 9.793], [-8.792, -8.792, 9.971], [-8.793, -13.029, 10.046], [-4.349, -4.166, 10.082], [-4.205, -9.112, 10.182], [-12.906, -12.843, 10.294], [-4.262, -6.59, 11.353], [-8.749, -6.479, 11.259], [-8.874, -2.209, 11.395], [-9.565, -10.905, 11.599], [-12.309, -10.904, 11.803], [-6.181, -11.202, 11.85], [-4.445, -1.984, 11.852], [-6.545, -6.577, 12.82], [-5.423, -8.843, 12.932], [-6.828, -2.66, 13.006], [-2.138, -6.34, 12.93], [-4.372, -4.278, 13.468], [-11.523, -9.238, 13.49], [-11.071, -12.24, 13.711], [-1.166, -2.301, 13.841], [-6.932, -12.308, 14.155], [-7.518, -8.887, 14.148], [-8.83, -5.559, 14.403], [-3.29, -1.453, 14.371], [-8.877, -10.946, 14.405], [-6.63, -4.74, 14.468], [-9.718, -7.88, 14.512], [-2.159, -4.41, 14.515], [-4.638, -11.292, 14.505], [-7.928, -1.138, 14.621], [-4.738, -8.872, 15.286], [-5.601, -0.187, 15.934], [-11.172, -9.952, 15.991], [-4.484, -3.586, 16.029], [-3.395, -7.077, 16.055], [-8.767, -3.547, 16.135], [-7.659, -6.923, 16.188], [-1.323, -0.194, 16.158], [-6.646, -9.976, 16.181], [-6.593, -2.488, 16.113], [-5.411, -5.888, 16.261], [-12.138, -12.235, 16.312], [-8.909, -11.061, 16.801], [-3.449, -1.239, 16.794], [-2.268, -4.493, 16.912], [-9.899, -7.838, 16.934], [-6.502, -11.778, 17.785], [-7.536, -8.616, 17.881], [-1.01, -1.997, 17.731], [-8.579, -5.299, 17.768], [-12.007, -10.461, 18.273], [-4.258, -7.361, 18.28], [-6.487, -0.681, 18.252], [-5.372, -3.989, 18.295], [-8.688, -12.839, 18.533], [-9.75, -9.628, 18.569], [-3.175, -2.962, 18.567], [-2.047, -6.258, 18.558], [-12.954, -12.727, 18.624], [-5.351, -9.492, 18.767], [-7.474, -2.882, 18.581], [-6.359, -6.213, 18.622], [-6.403, -11.792, 20.196], [-7.494, -8.429, 20.274], [-0.92, -1.889, 20.161], [-8.537, -5.149, 20.186], [-10.724, -11.681, 20.255], [-3.043, -8.381, 20.263], [-5.268, -1.857, 20.217], [-4.15, -5.136, 20.219], [-3.064, -0.863, 20.43], [-8.494, -10.678, 20.464], [-1.938, -4.12, 20.459], [-9.601, -7.363, 20.514], [-12.88, -12.664, 21.064], [-5.233, -9.338, 21.133], [-7.429, -2.824, 21.03], [-6.319, -6.062, 21.061], [-11.579, -10.153, 21.909], [-3.927, -6.86, 21.93], [-6.12, -0.338, 21.906], [-5.014, -3.611, 21.87], [-8.352, -8.784, 22.572], [-9.379, -5.509, 22.576], [-7.204, -12.059, 22.569], [-1.768, -2.241, 22.534], [-4.992, -11.151, 22.752], [-6.126, -7.785, 22.779], [-8.277, -1.339, 22.743], [-7.201, -4.56, 22.774], [-9.36, -11.04, 22.786], [-10.428, -7.678, 22.858], [-3.872, -1.128, 22.78], [-2.74, -4.438, 22.798], [-11.537, -10.031, 24.316], [-3.912, -6.708, 24.309], [-6.089, -0.23, 24.331], [-4.956, -3.446, 24.229], [-7.175, -10.012, 24.331], [-8.243, -6.726, 24.576], [-1.616, -0.262, 24.445], [-9.343, -3.41, 24.52], [-12.544, -12.292, 24.65], [-4.922, -8.923, 24.622], [-7.061, -2.502, 24.709], [-5.988, -5.637, 24.761], [-9.312, -11.011, 25.21], [-10.494, -7.593, 25.282], [-3.85, -1.241, 25.196], [-2.894, -4.473, 25.265]]}, "structure_relaxed_in_r2scan": {"lattice_angstrom": [[-8.74, 0.0, 0.0], [-4.37, -13.11, 0.0], [-2.268, -0.985, 41.288]], "species": ["Si", "Si", "Si", "Si", "Si", "Pt", "Si", "Pt", "Pt", "Pt", "Pt", "Pt", "Pt", "Pt", "Si", "Si", "Pt", "Pt", "Pt", "Pt", "Al", "Pt", "Si", "Al", "Al", "Al", "Al", "Pt", "Al", "Pt", "Al", "Si", "Sb", "Sb", "Sb", "Sb", "Sb", "Sb", "Al", "Al", "Al", "Al", "Al", "Al", "Sb", "Sb", "Sb", "Sb", "Sb", "Sb", "Al", "Al", "Al", "Al", "Al", "Al", "Sb", "Sb", "Sb", "Sb", "Sb", "Sb", "Al", "Al", "Al", "Al", "Al", "Al", "Sb", "Sb", "Sb", "Sb", "Sb", "Sb", "Al", "Al", "Al", "Al", "Al", "Al", "Sb", "Sb", "Sb", "Sb", "Sb", "Sb", "Al", "Al", "Al", "Al", "Al", "Al", "Sb", "Sb", "Sb", "Sb", "Sb", "Sb", "Al", "Al", "Al", "Al", "Al", "Al", "Sb", "Sb", "Sb", "Sb", "Sb", "Sb", "Al", "Al", "Al", "Al", "Al", "Al", "Sb", "Sb", "Sb", "Sb", "Pt", "Sb", "Sb", "Al", "Pt", "Al", "Al", "Al", "Al", "Al", "Si", "Si", "Si", "Si", "Pt", "Pt", "Pt", "Pt", "Pt", "Pt", "Pt", "Si", "Pt", "Pt", "Pt", "Pt", "Pt", "Pt", "Pt", "Pt", "Si", "Si", "Si", "Si", "Si", "Si", "Si", "Si", "Si", "Si", "Si", "Si", "Si", "Si", "Si", "Pt", "Pt", "Pt", "Pt", "Pt", "Pt", "Pt", "Pt", "Pt", "Pt", "Pt", "Pt", "Pt", "Pt", "Pt", "Pt", "Si", "Si", "Si", "Si", "Si", "Si", "Si", "Si", "Si", "Si", "Si", "Si", "Si", "Si", "Si", "Si", "Pt", "Pt", "Pt", "Pt", "Pt", "Pt", "Pt", "Pt", "Pt", "Pt", "Pt", "Pt", "Pt", "Pt", "Pt", "Pt", "Si", "Si", "Si", "Si", "Si", "Si", "Si", "Si"], "cartesian_positions_angstrom": [[-4.734, -10.891, -15.244], [-7.027, -4.29, -15.104], [-7.997, -1.022, -14.98], [-5.817, -7.521, -14.96], [-10.196, -9.473, -14.594], [-8.059, -8.472, -14.59], [-9.123, -12.863, -14.459], [-3.66, -8.55, -14.553], [-1.532, -2.038, -14.48], [-6.863, -11.908, -14.518], [-9.317, -5.42, -14.359], [-5.66, -1.979, -14.366], [-11.203, -11.594, -14.399], [-4.716, -4.886, -14.269], [-2.836, -6.335, -13.852], [-3.596, -2.924, -13.657], [-8.928, -10.981, -12.805], [-4.786, -10.684, -12.819], [-7.041, -3.965, -12.746], [-7.438, -0.609, -12.65], [-1.165, -0.036, -12.679], [-6.335, -7.989, -12.483], [-8.896, -2.517, -12.469], [-8.103, -6.145, -12.226], [-8.948, -8.654, -12.194], [-3.836, -8.363, -12.099], [-5.206, -5.865, -12.02], [-10.519, -6.762, -11.715], [-11.206, -11.07, -11.715], [-2.436, -2.181, -11.74], [-5.284, -2.071, -11.732], [-6.871, -10.941, -11.595], [-2.056, -4.421, -10.298], [-6.653, -0.06, -10.054], [-6.33, -4.243, -10.062], [-2.316, -0.07, -10.056], [-6.577, -8.931, -9.955], [-10.928, -8.835, -9.922], [-8.692, -4.317, -8.64], [-4.092, -4.325, -8.558], [-0.088, -0.051, -8.521], [-4.472, -0.008, -8.51], [-8.739, -8.686, -8.397], [-4.39, -8.706, -8.404], [-8.738, -6.457, -6.974], [-8.746, -2.21, -6.96], [-4.373, -6.482, -6.958], [-4.357, -2.182, -6.96], [-8.743, -10.934, -6.954], [-4.37, -10.958, -6.963], [-6.555, -10.925, -5.408], [-6.555, -6.555, -5.408], [-10.925, -10.925, -5.408], [-2.185, -6.555, -5.408], [-2.185, -2.185, -5.408], [-6.555, -2.185, -5.408], [-6.555, -8.74, -3.863], [-6.555, -4.37, -3.863], [-10.925, -8.74, -3.863], [-2.185, -4.37, -3.863], [-6.555, -13.11, -3.863], [-10.925, -13.11, -3.863], [0.0, 0.0, -2.318], [-4.37, -8.74, -2.318], [-4.37, 0.0, -2.318], [-8.74, -8.74, -2.318], [-8.74, -4.37, -2.318], [-4.37, -4.37, -2.318], [-4.37, -10.925, -0.772], [-4.37, -6.555, -0.772], [-8.74, -10.925, -0.772], [-8.74, -6.555, -0.772], [-8.74, -2.185, -0.772], [-4.37, -2.185, -0.772], [-6.555, -2.185, 0.772], [-10.925, -10.925, 0.772], [-2.185, -2.185, 0.772], [-6.555, -10.925, 0.772], [-6.555, -6.555, 0.772], [-10.925, -6.555, 0.772], [-10.925, -13.11, 2.318], [-10.925, -8.74, 2.318], [-6.555, -13.11, 2.318], [-6.555, -8.74, 2.318], [-6.555, -4.37, 2.318], [-2.185, -4.37, 2.318], [-4.37, -4.37, 3.863], [-4.37, 0.0, 3.863], [-8.74, -4.37, 3.863], [0.0, 0.0, 3.863], [-4.37, -8.74, 3.863], [-8.74, -8.74, 3.863], [-4.37, -2.185, 5.408], [-8.74, -10.925, 5.408], [-8.74, -2.185, 5.408], [-4.37, -10.925, 5.408], [-4.37, -6.555, 5.408], [-8.74, -6.555, 5.408], [-2.206, -6.566, 6.933], [-2.184, -2.06, 6.948], [-6.531, -6.604, 7.009], [-6.552, -2.142, 6.913], [-10.921, -10.936, 6.942], [-6.557, -10.941, 6.983], [-2.237, -4.303, 8.355], [-10.953, -8.754, 8.464], [-6.574, -0.006, 8.499], [-6.462, -4.297, 8.435], [-6.461, -8.813, 8.604], [-6.471, -13.062, 8.634], [-8.753, -4.307, 9.76], [-8.767, -8.775, 9.987], [-8.78, -13.022, 10.074], [-4.3, -4.118, 10.036], [-4.237, -9.041, 10.247], [-12.928, -12.805, 10.312], [-4.198, -6.482, 11.296], [-8.646, -6.449, 11.238], [-8.865, -2.19, 11.358], [-9.536, -10.884, 11.616], [-12.264, -10.851, 11.86], [-6.142, -11.162, 11.802], [-4.413, -1.998, 11.866], [-6.44, -6.557, 12.829], [-5.419, -8.845, 12.995], [-6.803, -2.641, 12.993], [-2.056, -6.291, 12.891], [-4.34, -4.329, 13.499], [-11.507, -9.124, 13.503], [-11.03, -12.191, 13.75], [-1.078, -2.244, 13.803], [-6.909, -12.344, 14.134], [-7.545, -8.91, 14.143], [-8.816, -5.549, 14.411], [-3.205, -1.484, 14.368], [-8.839, -10.984, 14.38], [-6.624, -4.717, 14.48], [-9.673, -7.824, 14.567], [-2.086, -4.333, 14.485], [-4.67, -11.35, 14.471], [-7.893, -1.102, 14.625], [-4.726, -8.906, 15.29], [-5.582, -0.19, 16.025], [-11.133, -9.93, 15.997], [-4.445, -3.61, 16.04], [-3.431, -7.139, 16.136], [-8.739, -3.527, 16.186], [-7.677, -6.798, 16.288], [-1.305, -0.174, 16.226], [-6.659, -9.994, 16.198], [-6.554, -2.48, 16.044], [-5.397, -5.875, 16.274], [-12.123, -12.192, 16.3], [-8.904, -11.04, 16.794], [-3.448, -1.232, 16.782], [-2.261, -4.448, 16.901], [-9.902, -7.799, 16.966], [-6.482, -11.757, 17.81], [-7.479, -8.572, 17.855], [-0.991, -1.981, 17.747], [-8.572, -5.231, 17.832], [-11.967, -10.441, 18.258], [-4.258, -7.342, 18.333], [-6.468, -0.683, 18.265], [-5.348, -3.976, 18.314], [-8.674, -12.784, 18.577], [-9.708, -9.586, 18.592], [-3.174, -2.922, 18.598], [-2.046, -6.192, 18.579], [-12.916, -12.701, 18.634], [-5.316, -9.504, 18.766], [-7.445, -2.878, 18.615], [-6.338, -6.21, 18.685], [-6.427, -11.799, 20.214], [-7.525, -8.487, 20.259], [-0.934, -1.867, 20.17], [-8.556, -5.168, 20.222], [-10.757, -11.702, 20.254], [-3.06, -8.398, 20.258], [-5.296, -1.859, 20.242], [-4.168, -5.128, 20.257], [-3.09, -0.881, 20.428], [-8.531, -10.726, 20.479], [-1.956, -4.124, 20.462], [-9.614, -7.396, 20.51], [-12.913, -12.724, 21.071], [-5.275, -9.412, 21.12], [-7.475, -2.882, 21.028], [-6.362, -6.089, 21.1], [-11.602, -10.174, 21.908], [-3.959, -6.886, 21.922], [-6.15, -0.34, 21.923], [-5.033, -3.611, 21.901], [-8.389, -8.813, 22.61], [-9.421, -5.555, 22.624], [-7.26, -12.114, 22.602], [-1.807, -2.284, 22.566], [-5.036, -11.229, 22.731], [-6.158, -7.866, 22.749], [-8.317, -1.412, 22.731], [-7.242, -4.578, 22.792], [-9.407, -11.071, 22.799], [-10.486, -7.736, 22.842], [-3.921, -1.197, 22.764], [-2.78, -4.475, 22.81], [-11.628, -10.077, 24.292], [-4.0, -6.764, 24.298], [-6.165, -0.294, 24.325], [-5.033, -3.493, 24.262], [-7.2, -10.115, 24.326], [-8.254, -6.784, 24.554], [-1.673, -0.369, 24.442], [-9.416, -3.5, 24.528], [-12.608, -12.337, 24.644], [-4.986, -8.974, 24.635], [-7.131, -2.543, 24.715], [-6.042, -5.675, 24.807], [-9.388, -11.055, 25.223], [-10.545, -7.668, 25.243], [-3.914, -1.297, 25.196], [-2.98, -4.613, 25.279]]}}], "notes_on_the_results": {"notes": ["in 1 of its 2 cells the two crystals have mixed, so the interface isn't abrupt: the barrier there is that of the mixed layer found, and not of the contact's own crystal and face, and the interface energy includes the heat of that reaction, as far as this thin cell and short search let it go", "the search could add or remove atoms at the chemical potentials given, as if from a reservoir, and the interface energy includes what that gained; had the two crystals been their only source, with pure elements left over, the same cells would give 0.92 J/m², or less if those elements reacted in turn"]}, "run_times": ["structure search with the learned potential PET-MAD, 2 runs (216 to 221 atoms): 1,111 to 1,312 s each on 16 vCPUs (AMD EPYC).", "r²SCAN relaxation in our DFT code, 2 runs (216 to 221 atoms): 255 to 308 s each on 60 vCPUs (Intel Xeon).", "r²SCAN single point in our DFT code (216 atoms): 605 s on 60 vCPUs (Intel Xeon).", "r²SCAN single point in our DFT code (221 atoms): 162 s on 60 vCPUs (Intel Xeon)."]}